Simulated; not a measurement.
{"formula": "B6P", "space_group": "R-3m", "property": "sound speeds, the Debye temperature, and rough estimates of the thermal conductivity", "method": {"name": "Christoffel's equation for sound, starting from the crystal as relaxed in vdW-DF-cx", "program": "VASP 6.6.1", "run_in": "vdW-DF-cx", "by_quantity": ["Debye temperature, longitudinal speed of sound, transverse speed of sound: vdW-DF-cx, from the elastic constants"], "in_general": "The elastic constants, from strained cells in the ground state's own method, give the speeds and the Debye temperature. Cahill's model gives the conductivity of a glass, and Slack's formula a rough one for the crystal, with no scattering calculated and the anharmonicity guessed from Poisson's ratio. In our test on 51 measured crystals, with r²SCAN's elastic constants, Slack's was typically off by a factor of 2.6, either way. The ground state's own program gives the stresses. Our own scripts fit the elastic constants to them, and apply the published formulas."}, "structure": {"cell": {"a": 5.994, "c": 11.838}, "sites": [["B", "18h", 0.1045, 0.8955, 0.3822], ["B", "18h", 0.1557, 0.8443, 0.5284], ["P", "6c", 0, 0, 0.095]], "relaxed_in": "vdW-DF-cx", "starting_structure": "a calculated one from the Materials Project"}, "values": {"longitudinal_sound_speed_of_a_polycrystal_in_km/s": 13.17, "shear_sound_speed_of_a_polycrystal_in_km/s": 8.5, "Debye_mean_of_the_sound_speeds_in_km/s": 9.33, "highest_sound_speed_in_any_direction_in_km/s": 13.48, "lowest_sound_speed_in_any_direction_in_km/s": 8.27, "acoustic_impedance_of_a_polycrystal_in_MRayl": 34.1, "Debye_temperature_from_the_elastic_constants_in_K": 1347, "least_lattice_thermal_conductivity_at_300_K_by_Cahill's_model_in_W/(m_K)": 1.8, "lattice_thermal_conductivity_at_300_K_by_Slack's_formula_in_W/(m_K)": 112.2}, "notes_on_the_results": {"notes": ["Sound, from the elastic constants by VASP's vdW-DF-cx: in a polycrystal 13.17 km/s lengthwise and 8.50 in shear, from a bulk modulus of 200 GPa, a shear modulus of 187 GPa and a density of 2.59 g/cm³. Its acoustic impedance is 34.1 MRayl.", "The three waves' speeds in km/s are 13.41, 8.73 and 8.41 along a; 12.38, 8.65 and 8.65 along c. Over all directions they range from 8.27 to 13.48.", "Debye temperature: 1347 K, from a mean speed of 9.33 km/s, which is over the single crystal's directions and weights the slowest waves most.", "Cahill's model gives 1.80 W/(m K) at 300 K for the conductivity that its lattice would have as a glass, which is roughly the least that it could have.", "Slack's formula gives 110 W/(m K) at 300 K, for 14 atoms in the primitive cell and a Grüneisen parameter of 1.09, which is only guessed from Poisson's ratio, 0.14. No scattering of phonons was calculated."]}, "run_times": {"this_calculation": ["The learned potential PET-OMat, finite-difference Hessian to precondition DFT's relaxation, 4 runs (14 atoms): 11 to 12 s each on 4 vCPUs (AMD EPYC), summing to 47 s.", "VASP, vdW-DF-cx relaxation in a fixed cell for the elastic constants, 4 runs (14 atoms, 175 k-points, 3 steps): 1.7 to 1.9 min each on 16 vCPUs, summing to 7.0 min.", "Together these used 1.9 vCPU-hours."]}}